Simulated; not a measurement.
{"formula": "Sr2PdPt4Ga3", "space_group": "P-4m2", "property": "relaxed structure and formation energy", "method": {"name": "r²SCAN", "program": "our DFT code", "known_error": "On alloys and other crystals with few anions or none in our tests, it missed measured formation enthalpies by 0.05 eV per atom and volumes by 1.5% on average. Its competing phases and elements may have used any of our builds. Put on one zero, their energies agreed within 0.13 meV per atom in nine of ten, but about one magnetic run in fifty ended in another state."}, "notes": ["A learned potential took the relaxation's first steps, and DFT finished it. No distortion of lower symmetry was looked for, except any that an order of spins or orbitals brings, so the crystal may be unstable against one.", "The values with spin–orbit coupling rest on a further run, with no atom moved. All the others leave it out. In our tests on six compounds, our DFT code and VASP differed by 0.01 eV per atom on average in the coupling's effect on the formation energy.", "The hull is built from a list of measured and predicted phases of these elements, in the same method. Most of those were relaxed by a learned potential and then loosely by DFT, which in a few left the potential's cell as it was.", "In our tests the cohesive energies of 22 transition metals missed by 0.4 eV per atom on average, and a compound carries its elements' errors in proportion.", "The states at the Fermi level are averaged over about 0.1 eV.", "A label such as Pt1 counts that element's sites, in the structure's order.", "The formation energy is relative to fcc Sr (ferromagnetic in r²SCAN, unlike the real metal; the moments lower that metal by about 8 meV per Sr atom), fcc Pd (ferromagnetic in r²SCAN, unlike the real metal; the moments lower that metal by about 10 meV per Pd atom), fcc Pt and α-Ga.", "Our list of phases has no other structure of this formula, so none was compared."], "structure": {"cell": {"a": 4.207, "c": 11.017}, "sites": [["Sr", "2g", 0, 0.5, 0.2441], ["Pd", "1a", 0, 0, 0], ["Pt", "1c", 0.5, 0.5, 0.5], ["Pt", "1d", 0, 0, 0.5], ["Pt", "2g", 0, 0.5, 0.8516], ["Ga", "1b", 0.5, 0.5, 0], ["Ga", "2g", 0, 0.5, 0.6285]], "relaxed_in": "r²SCAN", "before_relaxation": {"source": "a calculated one from the Alexandria database", "space_group": "P-4m2", "cell": {"a": 4.231, "c": 11.167}, "sites": [["Sr", "2g", 0, 0.5, 0.2439], ["Pd", "1a", 0, 0, 0], ["Pt", "1c", 0.5, 0.5, 0.5], ["Pt", "1d", 0, 0, 0.5], ["Pt", "2g", 0, 0.5, 0.8512], ["Ga", "1b", 0.5, 0.5, 0], ["Ga", "2g", 0, 0.5, 0.6291]]}}, "values": {"formation_energy_eV_per_atom": -0.85, "energy_above_hull_meV_per_atom": 70, "cohesive_energy_eV_per_atom": 4.74, "band_gap_eV": 0.0, "states_at_fermi_level_per_eV_per_atom": 0.41, "unenhanced_sommerfeld_coefficient_mJ_per_K2_per_mol_of_atoms": 0.96, "density_g_per_cm3": 10.82, "volume_Å3_per_atom": 19.5, "magnetic_order": "none", "formation_energy_with_spin_orbit_eV_per_atom": -0.822, "band_gap_with_spin_orbit_eV": 0.0, "states_at_fermi_level_with_spin_orbit_per_eV_per_atom": 0.39, "dimensions_of_bonding": 3, "is_polar": false, "nearest_neighbours_Å": {"Pt–Ga": 2.46, "Pd–Pt": 2.66, "Sr–Pt": 3.16}, "neighbours": {"Sr": "8 Pt (4 at 3.16 and 4 at 3.52 Å), 6 Ga (4 at 3.29 and 2 at 3.41 Å) and 2 Pd at 3.41 Å", "Pd": "4 Pt at 2.66 Å, 4 Ga at 2.97 Å and 4 Sr at 3.41 Å [distorted cuboctahedron]", "Pt1 and Pt2": "4 Ga at 2.54 Å, 4 Pt at 2.97 Å and 4 Sr at 3.52 Å [distorted cuboctahedron]", "Pt3": "3 Ga (1 at 2.46 and 2 at 2.66 Å), 2 Pd at 2.66 Å and 4 Sr at 3.16 Å", "Ga1": "4 Pt at 2.66 Å, 4 Pd at 2.97 Å and 4 Sr at 3.41 Å [distorted cuboctahedron]", "Ga2": "5 Pt (1 at 2.46 and 4 at 2.54 Å) and 4 Sr at 3.29 Å"}, "lowest_mixture_of_other_formulas": [{"formula": "SrPt3Ga2", "space_group": "P6/mmm", "share_of_atoms": 0.64, "formation_energy_eV_per_atom": -0.947, "structure_is_by_analogy": true}, {"formula": "SrPd3Ga2", "space_group": "P6/mmm", "share_of_atoms": 0.2, "formation_energy_eV_per_atom": -0.812, "structure_is_from": "OQMD"}, {"formula": "Sr2Pt2Ga", "space_group": "C2/c", "share_of_atoms": 0.1, "formation_energy_eV_per_atom": -0.946, "structure_is_by_analogy": true}, {"formula": "SrPt2", "space_group": "Fd-3m", "share_of_atoms": 0.06, "formation_energy_eV_per_atom": -0.946, "structure_is_from": "the Materials Project"}], "energy_above_that_mixture_meV_per_atom": 70}, "notes_on_the_results": {"notes": ["No lower state came from starting with parallel spins. The first, coarse run had moments, which died in the relaxation."]}, "run_times": {"relaxation_and_ground_state": ["The learned potential PET-MAD, first guess at the structure, which DFT may not use (10 atoms): 10 s on 4 vCPUs (AMD EPYC).", "Our DFT code, r²SCAN single point, 5 runs (10 atoms): from 14 s (196 k-points, light settings) to 31 s (432 k-points) on 4 vCPUs (AMD EPYC), summing to 1.9 min.", "Our DFT code, r²SCAN relaxation, 3 runs (10 atoms): from 20 s (432 k-points, 5 steps) to 29 s (196 k-points, spin-polarised, 7 steps) on 16 vCPUs, summing to 76 s.", "Our DFT code, r²SCAN single point with band energies (10 atoms, 256 k-points, bands at 115 k-points): 16 s on 16 vCPUs (AMD EPYC).", "Our DFT code, r²SCAN single point with density of states (10 atoms, 147 k-points, 1,176-point k-mesh for the density of states): 14 s on 16 vCPUs (AMD EPYC).", "Our DFT code, r²SCAN+SOC single point with density of states (10 atoms, 147 k-points, 1,176-point k-mesh for the density of states): 52 s on 16 vCPUs (Intel Xeon).", "Together these used 50 vCPU-minutes."]}}